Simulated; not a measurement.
{"formula": "Sr2FeO3Cl", "space_group": "P4/nmm", "property": "Bader charges", "method": {"name": "r²SCAN+U (U = 2.5 eV on Fe), with Bader's analysis of the density", "program": "our DFT code", "known_error": "In our tests on over 100 crystals, our DFT code's and VASP's mean charges of an element differed by 0.01 e in the median, and by about 0.3 e at most, in perchlorates, where our DFT code's match a calculation with all the electrons."}, "notes": ["A Bader charge is not an oxidation state: in a salt it's usually smaller, and in an alloy it also counts how the atoms share the space.", "Our own script averages the atoms' charges, and gives any maximum of the density on a bond between two like atoms of a non-metal or metalloid to those atoms.", "The remaining notes are on the crystal's structure and ground state.", "In our tests on oxides, the gap in r²SCAN with a U missed measured ones by 0.5 eV on average, and was about as often too wide as too narrow.", "r²SCAN+U can choose the wrong magnetic order, or give one to a crystal that really has none."], "values": {"mean_charges_e": {"Sr": 1.6, "Fe": 1.8, "O": -1.39, "Cl": -0.82}, "mean_basin_volumes_Å3": {"Sr": 16.5, "Fe": 8.1, "O": 14.1, "Cl": 27.7}}, "structure": {"origin_choice": 2, "cell": {"a": 3.931, "c": 14.375}, "sites": [["Sr", "2c", 0.25, 0.25, 0.0958], ["Sr", "2c", 0.25, 0.25, 0.343], ["Fe", "2c", 0.25, 0.25, 0.7937], ["O", "2c", 0.25, 0.25, 0.9256], ["O", "4f", 0.75, 0.25, 0.2297], ["Cl", "2c", 0.25, 0.25, 0.5764]], "relaxed_in": "r²SCAN+U (U = 2.5 eV on Fe)", "starting_structure": "a measured one from the Crystallography Open Database"}, "ground_state": {"method": "r²SCAN+U", "program": "our DFT code", "energy_above_hull_meV_per_atom": 0, "magnetic_order": "antiferromagnetic"}, "run_times": {"this_property": ["Our DFT code, r²SCAN+U single point with Bader charges (28 atoms, 100 k-points, spin-polarised): 47 s on 16 vCPUs (AMD EPYC)."]}}